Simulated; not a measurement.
{"formula": "ZrTi2", "space_group": "Cmcm", "property": "relaxed structure and formation energy", "method": {"name": "r²SCAN", "program": "dft", "known_error": "On alloys and other crystals with few anions or none in our tests, it missed measured formation enthalpies by 0.05 eV per atom and volumes by 1.5% on average. Its competing phases and elements may have used any of our builds. Put on one zero, their energies agreed within 0.13 meV per atom in nine of ten, but about one magnetic run in fifty ended in another state."}, "notes": ["A learned potential took the relaxation's first steps, and DFT finished it. No distortion of lower symmetry was looked for, except any that an order of spins or orbitals brings, so the crystal may be unstable against one.", "The hull is built from a list of measured and predicted phases of these elements, in the same method. Most of those were relaxed by a learned potential and then loosely by DFT, which in a few left the potential's cell as it was.", "In our tests the cohesive energies of 22 transition metals missed by 0.4 eV per atom on average, and a compound carries its elements' errors in proportion.", "The states at the Fermi level are averaged over about 0.1 eV.", "A label such as Ti1 counts that element's sites, in the structure's order.", "The formation energy is relative to ω-Zr (lower in r²SCAN than its usual form) and ω-Ti (lower in r²SCAN than its usual form)."], "values": {"formation_energy_eV_per_atom": 0.073, "energy_above_hull_meV_per_atom": 73, "cohesive_energy_eV_per_atom": 4.95, "band_gap_eV": 0.0, "states_at_fermi_level_per_eV_per_atom": 0.85, "unenhanced_sommerfeld_coefficient_mJ_per_K2_per_mol_of_atoms": 2.0, "density_g_per_cm3": 5.34, "volume_Å3_per_atom": 19.39, "magnetic_order": "none", "dimensions_of_bonding": 3, "is_polar": false, "nearest_neighbours_Å": {"Zr–Ti": 2.97, "Ti–Ti": 2.99}, "neighbours": {"Zr": "10 Ti at 2.97 to 3.08 Å and 2 Zr at 3.07 Å [anticuboctahedron]", "Ti1": "6 Zr (4 at 2.97 and 2 at 3.01 Å) and 6 Ti (2 at 2.99, 2 at 3.03 and 2 at 3.07 Å) [anticuboctahedron]", "Ti2": "8 Ti (4 at 2.99, 2 at 3.03 and 2 at 3.07 Å) and 4 Zr (2 at 3.00 and 2 at 3.08 Å) [anticuboctahedron]"}, "lowest_mixture_of_other_formulas": [{"formula": "Ti", "share_of_atoms": 0.667}, {"formula": "Zr", "share_of_atoms": 0.333}], "energy_above_that_mixture_meV_per_atom": 73}, "structure": {"cell": {"a": 3.067, "b": 15.754, "c": 4.816}, "sites": [["Zr", "4c", 0, 0.1087, 0.25], ["Ti", "4c", 0, 0.444, 0.25], ["Ti", "4c", 0, 0.7783, 0.25]], "relaxed_in": "r²SCAN", "before_relaxation": {"source": "a calculated one from the Open Quantum Materials Database", "space_group": "Cmcm", "cell": {"a": 3.057, "b": 15.643, "c": 4.824}, "sites": [["Zr", "4c", 0, 0.1088, 0.25], ["Ti", "4c", 0, 0.4432, 0.25], ["Ti", "4c", 0, 0.7781, 0.25]]}}, "notes_on_the_results": {"notes": ["Another structure of this formula, one from the Materials Project in space group P6/mmm, lies 40 meV per atom below the crystal. That structure has a formation energy of 0.033 eV per atom and 19.6 Å³ per atom, and is listed with 3 atoms in its primitive cell. On its own mesh of k-points, that structure's gap is zero in r²SCAN.", "No lower state came from starting with parallel or opposed spins."]}, "run_times": {"relaxation_and_ground_state": ["The learned potential PET-MAD, first guess at the structure, which DFT may not use (6 atoms): 13 s on 4 vCPUs (Intel Xeon).", "r²SCAN single point, 16 runs: from 8 s (6 atoms, 288 k-points, light settings) to 54 s (6 atoms, 288 k-points, spin-polarised, light settings) on 4 vCPUs (Intel Xeon), summing to 7.0 min.", "r²SCAN single point (12 atoms, 144 k-points, spin-polarised, light settings): 29 s on 16 vCPUs (Intel Xeon).", "r²SCAN relaxation (6 atoms, 336 k-points, 5 steps): 20 s on 4 vCPUs (Intel Xeon).", "r²SCAN relaxation (6 atoms, 800 k-points, 4 steps): 16 s on 16 vCPUs (Intel Xeon).", "r²SCAN single point with band energies (6 atoms, 360 k-points, bands at 319 k-points): 4 s on 16 vCPUs (AMD EPYC).", "Together these used 43 vCPU-minutes."]}}